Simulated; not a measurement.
{"material": "amorphous La₀.₆Al₀.₄O₁.₅ on 4H-SiC", "family": "amorphous insulators on GaN and silicon carbide", "design": {"channel": "4H-SiC", "host": "La", "guest": "Al", "share": 0.4, "nitrogen": 0}, "what": "band alignment of amorphous La₀.₆Al₀.₄O₁.₅ on 4H-SiC(0001)", "method": "The line-up is the mean of 10 stacks in r²SCAN, and the insulator's edges are the median of 6 vibrating cells in dielectric-dependent PBE0. All were quenched with the learned potential PET-MAD. The channel's edges are HSE06's, with spin–orbit coupling. The code is our DFT code, but for the channel's lattice and spin–orbit shift and the permittivity, which are VASP's. The interfaces are abrupt, with no interlayer. A stack has a gap if r²SCAN gives it over 0.3 eV at its one k-point. The others are averaged in, and the barriers are unsound if they are the majority. The optical permittivity is from r²SCAN in VASP.", "check_against_measurements": {"summary": "Barriers for holes were compared with 18 photoemission values from three groups, mostly of simple oxides on GaN. A change of insulator within one group's values was 0.63 eV off, against 1.03 eV for predicting no change, but among the metal oxides alone it was hardly better than predicting no change. Barriers for electrons failed the same check (1.6 eV off, no better than no change), and oxynitrides, the interface's own dipole and the other properties are unchecked.", "properties": {"barrier for holes": {"bar": "missed, with an error in a change of 0.63 eV, where 0.5 was allowed and predicting no change gives 1.03", "least_change_taken_as_resolved": "0.65 eV"}}, "failed": {"barrier for electrons": "an error in a change of 1.63 eV, against a bar of 0.50 and 1.60 for predicting no change"}}, "known_limit": "Against 12 measured cases on GaN and SiC, ten of this method's conduction edges were within about 0.8 eV, as often high as low. MgO's was about 3 eV too low, and that of an oxide of Al and Ti 1.5 eV too high. So a change in the barrier for electrons between insulators was no better than predicting none.", "caveats": ["By our own rule, a cell is partly crystallised if its cations' strongest Bragg peak is over half a perfect crystal's. Glassy ones have 0.15 to 0.4 of it, and some lie between.", "The hybrid's gaps of these glasses can miss those of real films by about 2 eV either way. Silica's is 9.9 eV against a measured 8.9 (Afanas'ev and Stesmans, 2000), and MgO's barriers on GaN are 2.3 eV for holes and 0.1 for electrons, against a measured 1.2 and 2.8 (Supardan and colleagues, 2019)."], "percent_of_stacks_with_a_gap": 100.0, "channel_gap_ev": 3.137, "values": {"electron_barrier_ev": 0.584, "hole_barrier_ev": 2.247, "insulator_gap_ev": 5.968, "density_g_cm3": 5.11, "optical_permittivity": 3.589}, "standard_errors_of_sampling": {"electron_barrier_ev": 0.104, "hole_barrier_ev": 0.103, "insulator_gap_ev": 0.063, "density_g_cm3": 0.045, "optical_permittivity": 0.035}, "partly_crystallised_but_counted_with_the_rest": {"stacks": "0 of 10", "cells_of_the_glass": "0 of 6"}, "definitions": "The barrier for holes is the channel's valence edge less the insulator's, and that for electrons is the insulator's conduction edge less the channel's. By our own rule, the glass's valence edge passes over one filled level for every 20 anions, which in oxides usually puts it 0.2 to 0.7 eV under the highest, and with nitrogen can put it further. Its conduction edge passes over up to as many empty levels that are spread over fewer than ten atoms.", "run_times": ["r²SCAN and HSE06 on the channel's crystal in our DFT code (8 atoms): 8 s on 16 vCPUs (Intel Xeon).", "melt, quench and vibrations of the glass with PET-MAD, 6 runs (100 atoms): 806 to 864 s each on 4 vCPUs (Intel Xeon).", "r²SCAN relaxation of the glass in our DFT code, 6 runs (100 atoms): 93 to 363 s each on 16 vCPUs (AMD EPYC, Intel Xeon).", "levels of the glass in our DFT code, once with HSE06 and twice with dielectric-dependent PBE0, 6 runs (100 atoms): 216 to 385 s each on 16 vCPUs (AMD EPYC).", "melt and quench of the insulator on the channel with PET-MAD, 10 runs (275 atoms): 606 to 1,588 s each on 16 vCPUs (AMD EPYC, Intel Xeon).", "r²SCAN relaxation of the stack in our DFT code, 10 runs (371 atoms): 227 to 747 s each on 16 vCPUs (AMD EPYC, Intel Xeon)."]}